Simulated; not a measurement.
{"formula": "Tl2ZnMnF6", "space_group": "Fm-3m", "property": "effective masses", "method": {"name": "r²SCAN+U without spin–orbit coupling or phonons, as the bare bands' conductivity masses, averaged over each edge's carriers at 300 K", "program": "The DFT code and BoltzTraP2 26.3.1", "known_error": "We have no test on magnets, whose masses depend strongly on the functional and the U."}, "notes": ["The distance to the next band is the least at one k-point, among the states within 0.1 eV of the edge.", "The masses are averaged over magnetic domains.", "Spin–orbit coupling on its heavy atoms can change the masses markedly.", "The moments are held in their order, which a real crystal may have lost at 300 K. Another order, even of nearly the same energy, can halve or double a heavy mass.", "These masses can depend strongly on the U, and with the same U two codes differed by a quarter in one of our tests. Real carriers in such a crystal may hop as small polarons, which are left out.", "The remaining notes are on the crystal's structure and ground state.", "In our tests on five chlorides and bromides, the gap in r²SCAN with a U was up to 1.5 eV too narrow. We have tested no fluoride, whose gap may be several eV too narrow.", "With spin–orbit coupling a gap in r²SCAN+U is usually too narrow, so it needn't be nearer the real one than the gap without.", "r²SCAN+U can choose the wrong magnetic order, or give one to a crystal that really has none."], "structure": {"cell": {"a": 8.362}, "sites": [["Tl", "8c", 0.25, 0.25, 0.25], ["Zn", "4a", 0, 0, 0], ["Mn", "4b", 0.5, 0.5, 0.5], ["F", "24e", 0.2451, 0, 0]], "relaxed_in": "r²SCAN+U (U = 1.7 eV on Mn)", "starting_structure": "a calculated one from the Alexandria database"}, "values": {"electron_mass_mₑ": 0.51, "electron_density_of_states_mass_mₑ": 0.52, "effective_density_of_conduction_states_at_300_K_per_cm3": 9.5e+18, "distance_to_the_next_conduction_band_of_its_spin_eV": 0.21, "hole_mass_mₑ": 1.7, "hole_density_of_states_mass_mₑ": 3.1, "effective_density_of_valence_states_at_300_K_per_cm3": 1.4e+20, "distance_to_the_next_valence_band_of_its_spin_eV": 0.31}, "ground_state": {"method": "r²SCAN+U", "program": "dft", "energy_above_hull_meV_per_atom": 0, "magnetic_order": "antiferromagnetic"}, "notes_on_the_results": {"notes": ["The magnetic cell is twice as large as the crystal's primitive cell. That folds the bands, so the next band can be the same one, brought from another wavevector."]}, "run_times": {"this_property": ["r²SCAN+U single point with band energies, 6 runs (20 atoms, 216 k-points, spin-polarised): from 26 s (bands at 30 k-points) to 53 s (bands at 320 k-points) on 16 vCPUs, summing to 3.9 min.", "BoltzTraP2, band interpolation and Boltzmann transport (20 atoms, 8 bands, 318 irreducible k-points): 5 s on 4 vCPUs (Intel Xeon).", "Together these used 63 vCPU-minutes."]}}